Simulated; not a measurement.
{"formula": "Ag3PdF7", "space_group": "Cm", "property": "surface energy and band edges", "of": {"face": "(1 1 0)", "terminations": ["Ag, with F at 0.10 Å beneath it as cut", "F, with Ag at 0.44 Å, F at 1.05 Å and F at 1.65 Å beneath it as cut"]}, "method": {"name": "r²SCAN on a slab, with HSE06 for the band edges that are marked so", "program": "dft", "known_error": "In our tests on ten faces, ionisation energies were on average 0.4 eV off in HSE06 and 0.8 in r²SCAN, and up to 1.1 and 1.7 too low (MgO), and seven faces' affinities 0.3 and 0.4 eV off on average, and up to 0.9 and 1.2; the surface energy is untested."}, "notes": ["The band edges are the crystal's own, and leave out the face's states in the gap, which either side may hold.", "The slab's two sides differ, so its energy and stress are their means, and any pair of numbers is in the order of the terminations.", "The slab is bare and stoichiometric. A learned potential (PET-OMat) chose its cut and starting positions, from which r²SCAN relaxed it, with its middle held. A reconstruction may have been missed.", "The remaining notes are on the crystal's structure and ground state.", "r²SCAN puts Cu's and Ag's filled d levels too high, so such a compound's gap is typically 1 to 2 eV too narrow, and can close."], "caution": "The crystal's structure or ground state is in some doubt; see the notes after the results.", "values": {"mean_surface_energy_J_per_m2": 0.36, "ionisation_energy_eV": [7.26, 6.54], "electron_affinity_eV": [6.43, 5.7], "ionisation_energy_hse06_eV": [8.1, 7.34], "electron_affinity_hse06_eV": [6.33, 5.56], "filled_surface_states_above_valence_top_eV": 0.25, "mean_tensile_surface_stress_averaged_over_directions_N_per_m": -0.1, "outer_atoms_move_out_from_slab_middle_A": [{"Ag": -0.31}, {"F": -0.09}]}, "structure": {"cell": {"a": 7.78, "b": 7.771, "c": 5.798, "beta": 118.3}, "sites": [["Ag", "2a", 0, 0, 0], ["Ag", "4b", 0.0012, 0.2366, 0.406], ["Pd", "2a", 0.4944, 0, -0.0852], ["F", "2a", 0.3564, 0, 0.1218], ["F", "2a", 0.6437, 0, 0.7268], ["F", "2a", 0.98, 0, 0.602], ["F", "4b", 0.1586, 0.3161, 0.1444], ["F", "4b", 0.3318, 0.1788, 0.6825]], "relaxed_in": "r²SCAN", "starting_structure": "a calculated one from the Alexandria database", "slab": {"atoms": 44, "thickness_A": 20.6, "surface_cell": {"a": 5.5, "b": 5.8, "gamma": 109.6}}}, "ground_state": {"method": "r²SCAN", "program": "dft", "energy_above_hull_meV_per_atom": 29, "magnetic_order": "none"}, "notes_on_the_results": {"notes": ["The cut breaks 13.3 Ag–F (2.21 to 2.52 Å) bonds per nm², besides 3.3 Ag–F (2.70 Å) contacts, for the two new faces together.", "Another cut of this face gives 0.41 J/m², as the mean of its two sides.", "The remaining notes are on the crystal's structure and ground state.", "The crystal's relaxation moved far from the starting structure."]}, "run_times": {"this_property": ["The learned potential PET-OMat, first guess at the structure, which DFT may not use (11 atoms): 10 s on 4 vCPUs (AMD EPYC).", "The learned potential PET-OMat, screening and relaxations of candidate slabs, 4 runs (at most 128 atoms): from 2.9 min (1 face) to 13 min (13 faces) on 16 vCPUs (AMD EPYC), summing to 24 min.", "r²SCAN single point, 25 runs: from 18 s (22 atoms, 144 k-points) to 13 min (110 atoms, 50 k-points, cell with vacuum) on 16 vCPUs, summing to 56 min.", "r²SCAN single point, 5 runs: from 53 s (11 atoms, 200 k-points) to 69 s (11 atoms, 240 k-points) on 4 vCPUs (Intel Xeon), summing to 5.1 min.", "r²SCAN relaxation in a fixed cell, 6 runs (cell with vacuum): from 37 s (33 atoms, 20 k-points, 8 steps) to 2.2 min (66 atoms, 12 k-points, 4 steps) on 16 vCPUs, summing to 8.0 min.", "r²SCAN single point with band energies, 3 runs (cell with vacuum): from 57 s to 2.0 min (both of those: 44 atoms, 30 k-points, bands at 38 k-points) on 16 vCPUs, summing to 4.8 min.", "r²SCAN single point with band energies, 2 runs (11 atoms, bands at 1 k-point): 21 s (100 k-points) and 26 s (128 k-points) on 4 vCPUs (Intel Xeon).", "HSE06 single point with band energies (11 atoms, 100 k-points, bands at 6 k-points): 23 s on 16 vCPUs (AMD EPYC).", "HSE06 single point, 3 runs (9 k-points, cell with vacuum): from 44 s (33 atoms) to 2.9 min (44 atoms) on 16 vCPUs, summing to 5.4 min.", "Together these used 27 vCPU-hours.", "These runs were for 7 cuts of its faces together."]}}